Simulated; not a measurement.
{"formula": "NbFe2Pd6", "space_group": "C2/m", "property": "Bader charges", "method": {"name": "r²SCAN, with Bader's analysis of the density", "program": "our DFT code", "known_error": "In our tests on over 100 crystals, our DFT code's and VASP's mean charges of an element differed by 0.01 e in the median, and by about 0.3 e at most, in perchlorates, where our DFT code's match a calculation with all the electrons."}, "notes": ["Sites are numbered by element in the order of the structure's list, and are given only where an element's atoms differ by 0.05 e or more.", "A Bader charge is not an oxidation state: in a salt it's usually smaller, and in an alloy it also counts how the atoms share the space.", "Our own script averages the atoms' charges, and gives any maximum of the density on a bond between two like atoms of a non-metal or metalloid to those atoms.", "Electrons between the atoms, as in an electride, count as an atom's unless the density has a maximum there.", "The remaining notes are on the crystal's structure and ground state.", "r²SCAN puts the magnetic metals Cr, Fe and Co too low in energy beside many of their compounds, so one that has been made can seem unstable, most of all where that element is among its competing phases.", "r²SCAN can give a metal moments that are too large, or that the real one lacks, and can choose the wrong order."], "structure": {"cell": {"a": 8.937, "b": 3.737, "c": 8.327, "beta": 108.48}, "sites": [["Nb", "2a", 0, 0, 0], ["Fe", "4i", -0.0009, 0, 0.3423], ["Pd", "4i", 0.3365, 0, 0.1152], ["Pd", "4i", 0.3397, 0, 0.7749], ["Pd", "4i", 0.3391, 0, 0.4482]], "relaxed_in": "r²SCAN", "starting_structure": "a calculated one from the Alexandria database"}, "values": {"mean_charges_e": {"Nb": 1.44, "Fe": 0.65, "Pd": -0.45}, "charges_of_unlike_sites_e": {"Pd1": -0.52, "Pd2": -0.48, "Pd3": -0.37}, "mean_basin_volumes_Å3": {"Nb": 12.8, "Fe": 11.2, "Pd": 16.1}}, "ground_state": {"method": "r²SCAN", "program": "our DFT code", "energy_above_hull_meV_per_atom": 35, "magnetic_order": "ferromagnetic"}, "run_times": {"this_property": ["Our DFT code, r²SCAN single point with Bader charges (9 atoms, 784 k-points, spin-polarised): 72 s on 16 vCPUs (AMD EPYC)."]}}